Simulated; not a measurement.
{"title": "SiH₃Cl(g) → SiH₂Cl* + H*, at the two atoms of one dimer (bare Si and bare Ge) on otherwise H-covered Si(001)-2×1", "sort": "dissociative adsorption", "process": "epitaxy on Si from the vapour, or its doping, pretreatment or contamination", "equation": "SiH₃Cl(g) → SiH₂Cl* + H*", "surface": "H-covered Si(001)-2×1: rows of dimers, eight to a cell. Each dangling bond bears H, except at the reacting site. The site is the two atoms of one dimer (Si and Ge), which are bare. What it costs to uncover a site isn't counted. In the equation, * marks a group on the surface.", "molecules": ["chlorosilane"], "series": [{"series": "dissociative adsorption, as the reaction changes (crystal: Si; face: (001)-2×1; cover of the other sites: H; at the two atoms of one dimer (bare Si and bare Ge))", "what_changes": "the reaction", "here": "SiH₃Cl(g) → SiH₂Cl* + H*"}, {"series": "dissociative adsorption, as the site's atoms change (reaction: SiH₃Cl(g) → SiH₂Cl* + H*; crystal: Si; face: (001)-2×1; cover of the other sites: H; site: the two atoms of one dimer)", "what_changes": "the site's atoms", "here": "at the two atoms of one dimer (bare Si and bare Ge)"}, {"series": "dissociative adsorption, as the cover of the other sites changes (reaction: SiH₃Cl(g) → SiH₂Cl* + H*; crystal: Si; face: (001)-2×1; at the two atoms of one dimer (bare Si and bare Ge))", "what_changes": "the cover of the other sites", "here": "H"}], "method": {"slab": "The slab has 7 atomic layers, and was built at the bulk's r²SCAN+rVV10 lattice constants. Its lowest two layers are held, as is the underside's ending of H. The top's reconstruction and cover were chosen, and weren't tested against others. For this record DFT relaxed all but the 64 held atoms of the slab's 158 (GeSi₁₁₁H₄₆), in a periodic cell of 15.37 by 15.37 Å at 90° (2.36 nm²) that is 27.5 Å high.", "dft": "Plane-wave PAW DFT in our DFT code, with a cutoff of 510 eV (around which the plane waves fade out), the single k-point (0.25, 0.25), Gaussian smearing of 0.02 eV and a dipole correction. Each gas is one molecule in a box, at the same cutoff. Structures were converged on r²SCAN+rVV10's own forces, to 0.03 eV/Å unless a doubt says otherwise, by our optimiser, in which a learned potential only chooses the next point. Each energy is then a single point with a search for lower electronic states, magnetic ones included. The values in HSE06-D3(BJ), rev-vdW-DF2, RPBE and ωB97M-V are such single points on r²SCAN+rVV10's structures, and not those methods' own minima or saddles. RPBE has no dispersion term, so can put a state that dispersion binds, as it does a large adsorbed molecule, far too high.", "search": "Paths were searched with the potential PET-MAD (PET-MAD-S 1.6, learned from r²SCAN without spin), with D3(BJ) added. From 2 choices of reacting atoms it relaxed 100 poses with the bonds half made, tried to climb from 16 of them to saddles, and drove the bonds from 10 other starts, and found 8 paths, repeats included. The choices were of these sorts: SiH₂Cl goes to the Si atom and H to the Ge atom; SiH₂Cl goes to the Ge atom and H to the Si atom. 2 of the lowest paths were then tried in DFT. The record gives one that runs downhill from the gas if there is one, and otherwise the lowest, preferring those without side reactions. Each saddle has a negative curvature in DFT, and was followed down on both sides. A lower path, or another reaction altogether, may exist. Any barrier between the gas and the path's start wasn't searched for in DFT.", "clusters": "A value “on a cluster” is the slab's in ωB97M-V, plus the named method's less ωB97M-V's on H15ClGeSi9, which is cut from each structure around the reacting atoms, with H on its 12 cut bonds. A gas is its own cluster. Those runs are our DFT code's, all-electron and scalar-relativistic, with the functionals in x2c-TZVPPall with added diffuse functions, and with no counterpoise correction. CCSD(T) is on restricted Hartree–Fock orbitals, with a frozen core and frozen natural orbitals, in x2c-TZVPPall, and MP2 adds the step to x2c-QZVPPall with diffuse functions, without extrapolating. Whatever the cluster leaves out, such as most of a molecule's binding by dispersion, stays the hybrid's. As a test of the cut, the change from r²SCAN+rVV10 to ωB97M-V in the barrier differs by 0.02 eV between cluster and slab, or 11% of that value.", "zero_point_terms": "They are harmonic, from the vibrations of 11 atoms at and around the reacting bonds, with all the others held. Each is for r²SCAN+rVV10's own states, and needn't suit a method whose value is between others.", "warnings": "The optimiser's points go through the program's interface for dynamics, which can warn of a trajectory's energy whenever the search jumps to an unrelated structure. A real change of electronic state at a given structure shows against its single point, and is then listed as a doubt."}, "known_errors": ["This sort of step missed our check against measurements. Against 3 measured activation energies of hydrides' and HCl's sticking on Si(001) and Ge(001), with zero-point terms added and the lowest of our mechanisms for each, r²SCAN+rVV10 was off by 0.33 eV on average (98% of their mean size), and too low in each. On the same structures the error was 0.26 eV (77%) in HSE06-D3(BJ), 0.21 eV (62%) in rev-vdW-DF2, 0.19 eV (57%) in RPBE. An apparent activation energy of sticking is only a rough measure of the saddle's energy from the gas.", "In 94 random steps of this kind, a second search with two to four times the tries found a path more than 0.1 eV lower, or one with no barrier, in 6, where barriers averaged 1.0 eV. Six slower ones hadn't ended, and neither search can find a mechanism that wasn't among its routes.", "On our structures, mostly of non-metals, VASP's single points repeated 133 of r²SCAN+rVV10's barriers to 0.008 eV on average (1% of their mean size), and 159 reaction energies to 0.012 eV (1%). A finer k-mesh moved such values by under 0.01 eV on average (under 1%), and by 0.17 eV at most.", "Energies are electronic ones, extrapolated to no smearing, with no zero-point, thermal or entropy terms and no spin–orbit coupling. They hold for this slab and coverage, and the slab's size wasn't varied for this case."], "reacting_bonds": {"site_and_mechanism": "SiH₂Cl goes to the Ge atom and H to the Si atom", "bonds_to_form": ["Si159–Ge12", "H161–Si11"], "bonds_to_break": ["Si159–H161"]}, "outcome": "One saddle was found on the path.", "values": [{"quantity": "barrier", "definition": "The energy of the saddle less that of the path's start.", "eV": {"r²SCAN+rVV10": 0.14, "CCSD(T) on a cluster": 0.25, "HSE06-D3(BJ)": 0.19, "rev-vdW-DF2": 0.25, "RPBE": 0.28, "ωB97M-V": 0.28}, "agreement": "The slab's 4 methods with dispersion span 0.14 eV, or 100% of r²SCAN+rVV10's value.", "zero_point_term_to_add_eV": {"r²SCAN+rVV10": -0.02}}, {"quantity": "saddle's energy from the gas", "definition": "The energy of the saddle less that of the reactants apart. It's negative where the saddle lies below the gas's level.", "eV": {"r²SCAN+rVV10": -0.31, "CCSD(T) on a cluster": -0.16, "HSE06-D3(BJ)": -0.38, "rev-vdW-DF2": -0.15, "RPBE": 0.29, "ωB97M-V": -0.21}, "agreement": "The slab's 4 methods with dispersion agree on the sign, and span 0.23 eV, or 74% of r²SCAN+rVV10's value. RPBE, without dispersion, has the opposite sign to r²SCAN+rVV10.", "zero_point_term_to_add_eV": {"r²SCAN+rVV10": 0.0}}, {"quantity": "reverse barrier", "definition": "The energy of the saddle less that of the path's end.", "eV": {"r²SCAN+rVV10": 1.87, "CCSD(T) on a cluster": 2.1, "HSE06-D3(BJ)": 1.91, "rev-vdW-DF2": 1.75, "RPBE": 1.73, "ωB97M-V": 2.09}, "agreement": "The slab's 4 methods with dispersion span 0.34 eV, or 18% of r²SCAN+rVV10's value.", "zero_point_term_to_add_eV": {"r²SCAN+rVV10": -0.04}}, {"quantity": "adsorption energy", "definition": "The energy of the path's start less that of the reactants apart. It's negative where the gas binds, before it reacts. Only places near the reacting sites were searched.", "eV": {"r²SCAN+rVV10": -0.45, "CCSD(T) on a cluster": -0.41, "HSE06-D3(BJ)": -0.57, "rev-vdW-DF2": -0.4, "RPBE": 0.01, "ωB97M-V": -0.5}, "agreement": "The slab's 4 methods with dispersion agree on the sign, and span 0.17 eV, or 38% of r²SCAN+rVV10's value.", "zero_point_term_to_add_eV": {"r²SCAN+rVV10": 0.02}}, {"quantity": "reaction energy", "definition": "The energy of the path's end less that of the reactants apart. It's negative where the step releases energy. The product is the minimum in which this path ends, and may not be the lowest.", "eV": {"r²SCAN+rVV10": -2.18, "CCSD(T) on a cluster": -2.27, "HSE06-D3(BJ)": -2.29, "rev-vdW-DF2": -1.91, "RPBE": -1.45, "ωB97M-V": -2.3}, "agreement": "The slab's 4 methods with dispersion agree on the sign, and span 0.39 eV, or 18% of r²SCAN+rVV10's value. RPBE, without dispersion, has the same sign as r²SCAN+rVV10.", "zero_point_term_to_add_eV": {"r²SCAN+rVV10": 0.04}}], "rate_constants": {"about": "log₁₀ of rates in s⁻¹ over one saddle at one site, by harmonic transition-state theory. Each takes its method's energies, and r²SCAN+rVV10's quantum vibrations of the atoms that the zero-point terms cover, with those under 50 cm⁻¹ raised to that. The spread is that of the methods with dispersion. It isn't the whole error, since tunnelling, other paths, anharmonic motion and the other atoms' entropy are left out. None is given where a barrier is too low for the theory, or from a molecule that the method binds by under 3kT. They haven't been checked against measurements, and aren't rates of growth or etching.", "tables": [{"of": "From the gas over the saddle. It's for a free site and an ideal gas at 1 Torr, and holds while adsorbed molecules mostly desorb again. None is given where they would mostly fill the site.", "rates": [{"celsius": 400, "log10_per_second": {"r²SCAN+rVV10": 3.5, "CCSD(T) on a cluster": 2.4, "HSE06-D3(BJ)": 4.1, "rev-vdW-DF2": 2.4, "RPBE": -1.0, "ωB97M-V": 2.8}, "spread_in_decades": 1.7}, {"celsius": 600, "log10_per_second": {"r²SCAN+rVV10": 3.2, "CCSD(T) on a cluster": 2.3, "HSE06-D3(BJ)": 3.6, "rev-vdW-DF2": 2.3, "RPBE": -0.3, "ωB97M-V": 2.6}, "spread_in_decades": 1.3}, {"celsius": 800, "log10_per_second": {"r²SCAN+rVV10": 3.0, "CCSD(T) on a cluster": 2.3, "HSE06-D3(BJ)": 3.3, "rev-vdW-DF2": 2.2, "RPBE": 0.2, "ωB97M-V": 2.5}, "spread_in_decades": 1.1}, {"celsius": 1000, "log10_per_second": {"r²SCAN+rVV10": 2.9, "CCSD(T) on a cluster": 2.3, "HSE06-D3(BJ)": 3.2, "rev-vdW-DF2": 2.3, "RPBE": 0.5, "ωB97M-V": 2.5}, "spread_in_decades": 0.9}]}, {"of": "From the path's start over the saddle. The molecule can desorb instead, so this doesn't rank gases by how readily they react.", "rates": [{"celsius": 400, "log10_per_second": {"r²SCAN+rVV10": 11.2, "CCSD(T) on a cluster": 10.4, "HSE06-D3(BJ)": 10.9, "rev-vdW-DF2": 10.5, "RPBE": null, "ωB97M-V": 10.2}, "spread_in_decades": 1.0}, {"celsius": 600, "log10_per_second": {"r²SCAN+rVV10": 11.5, "CCSD(T) on a cluster": 10.9, "HSE06-D3(BJ)": 11.2, "rev-vdW-DF2": 10.9, "RPBE": null, "ωB97M-V": 10.7}, "spread_in_decades": 0.8}, {"celsius": 800, "log10_per_second": {"r²SCAN+rVV10": 11.6, "CCSD(T) on a cluster": 11.1, "HSE06-D3(BJ)": 11.4, "rev-vdW-DF2": 11.1, "RPBE": null, "ωB97M-V": 10.9}, "spread_in_decades": 0.7}, {"celsius": 1000, "log10_per_second": {"r²SCAN+rVV10": 11.7, "CCSD(T) on a cluster": 11.3, "HSE06-D3(BJ)": 11.5, "rev-vdW-DF2": 11.3, "RPBE": null, "ωB97M-V": 11.1}, "spread_in_decades": 0.6}]}, {"of": "Backwards from the path's end over the saddle.", "rates": [{"celsius": 400, "log10_per_second": {"r²SCAN+rVV10": -1.2, "CCSD(T) on a cluster": -2.9, "HSE06-D3(BJ)": -1.5, "rev-vdW-DF2": -0.3, "RPBE": -0.2, "ωB97M-V": -2.8}, "spread_in_decades": 2.6}, {"celsius": 600, "log10_per_second": {"r²SCAN+rVV10": 2.0, "CCSD(T) on a cluster": 0.6, "HSE06-D3(BJ)": 1.7, "rev-vdW-DF2": 2.7, "RPBE": 2.8, "ωB97M-V": 0.7}, "spread_in_decades": 2.1}, {"celsius": 800, "log10_per_second": {"r²SCAN+rVV10": 4.0, "CCSD(T) on a cluster": 2.9, "HSE06-D3(BJ)": 3.8, "rev-vdW-DF2": 4.5, "RPBE": 4.6, "ωB97M-V": 3.0}, "spread_in_decades": 1.6}, {"celsius": 1000, "log10_per_second": {"r²SCAN+rVV10": 5.3, "CCSD(T) on a cluster": 4.4, "HSE06-D3(BJ)": 5.2, "rev-vdW-DF2": 5.8, "RPBE": 5.9, "ωB97M-V": 4.5}, "spread_in_decades": 1.4}]}]}, "notes": ["HSE06-D3(BJ)'s values are less sure, since the program warned of the surface before the step (dispersion reference change)."], "states": {"about": "All of these are r²SCAN+rVV10's, unless a key names another method. An atom's number is its place in the cell, and a bonded neighbour is any atom within about 1.3 times the sum of the covalent radii, which at a saddle can be a mere contact. Energies count from the surface before the step, with any arriving gas far away. An imaginary wavenumber is from DFT's curvature along a direction that the optimiser's model gave, so its size is a lower limit. Stiff vibrations are the harmonic ones above 1300 cm⁻¹, of the atoms around the reacting bonds alone. Bader's charges are left out where their basins were doubtful, and on a slab with covalent bonds between like atoms, where their signs can mislead. Löwdin's are on another scale, and are too positive by the electrons that their orbitals miss, as their mean shows. A slab's gap and edges are those of the whole thin slab at its k-points, surface states and underside included, so they aren't the material's own. Those points omit Γ, so they can overstate even the slab's gap, and serve only to compare states. Where a molecule has no bound empty level, its LUMO is a state of its box. The dipole is the whole cell's, and is positive where its positive end is on top.", "in_order": [{"state": "the surface before the step", "is": "a minimum", "bonded_neighbours_Å": {"Si11": "Si23 2.33, Si27 2.33, Ge12 2.40", "Ge12": "Si11 2.40, Si24 2.46, Si28 2.46"}, "loewdin_charges_e": {"Si11": 0.26, "Ge12": -0.19, "mean of all atoms": 0.04}, "gap_eV": {"r²SCAN+rVV10": 1.22, "HSE06-D3(BJ)": 1.63}, "band_edges_from_the_vacuum_eV": {"r²SCAN+rVV10": {"highest_filled": -5.27, "lowest_empty": -4.05}, "HSE06-D3(BJ)": {"highest_filled": -5.46, "lowest_empty": -3.83}}, "dipole_e_Å": 0.15}, {"state": "the arriving gas", "is": "a molecule of SiH₃Cl", "lengths_Å": {"Si159–H161": 1.48}, "stiff_vibrations_per_cm": [2246, 2255, 2256], "bonded_neighbours_Å": {"Si159": "H162 1.48, H161 1.48, H163 1.48, Cl160 2.05", "H161": "Si159 1.48"}, "loewdin_charges_e": {"Si159": 0.8, "H161": -0.08, "mean of all atoms": 0.06}, "homo_lumo_gap_eV": {"r²SCAN+rVV10": 7.31, "HSE06-D3(BJ)": 7.88}}, {"state": "the path's start", "is": "a minimum", "energy_eV": -0.45, "lengths_Å": {"Si159–Ge12": 3.4, "H161–Si11": 1.8, "Si159–H161": 1.55}, "stiff_vibrations_per_cm": [1813, 2278, 2310], "bonded_neighbours_Å": {"Si11": "H161 1.80, Si27 2.34, Si23 2.34, Si159 2.92, Ge12 2.45", "Ge12": "Si11 2.45, Si24 2.46, Si28 2.46", "Si159": "H163 1.47, H162 1.47, H161 1.55, Cl160 2.05, Si11 2.92", "H161": "Si159 1.55, Si11 1.80"}, "loewdin_charges_e": {"Si11": 0.24, "Ge12": -0.25, "Si159": 0.84, "H161": -0.07, "mean of all atoms": 0.04}, "gap_eV": {"r²SCAN+rVV10": 1.7, "HSE06-D3(BJ)": 2.12}, "dipole_e_Å": 0.33, "other_bonds_since_the_reactants": "Si11–Si159 formed"}, {"state": "the saddle", "is": "a saddle", "energy_eV": -0.31, "lengths_Å": {"Si159–Ge12": 2.65, "H161–Si11": 1.58, "Si159–H161": 1.76}, "angles_deg": {"H161–Si159–Ge12": 87, "Si159–H161–Si11": 108}, "imaginary_wavenumber_per_cm": 104, "stiff_vibrations_per_cm": [1787, 2205, 2263], "bonded_neighbours_Å": {"Si11": "H161 1.58, Si23 2.34, Si27 2.35, Si159 2.71, Ge12 2.46", "Ge12": "Si24 2.42, Si28 2.42, Si11 2.46, Si159 2.65", "Si159": "H162 1.47, H163 1.48, H161 1.76, Cl160 2.13, Ge12 2.65, Si11 2.71", "H161": "Si11 1.58, Si159 1.76"}, "loewdin_charges_e": {"Si11": 0.21, "Ge12": -0.23, "Si159": 0.77, "H161": -0.04, "mean of all atoms": 0.04}, "gap_eV": {"r²SCAN+rVV10": 1.86, "HSE06-D3(BJ)": 2.28}, "dipole_e_Å": 0.01}, {"state": "the path's end", "is": "a minimum", "energy_eV": -2.18, "lengths_Å": {"Si159–Ge12": 2.37, "H161–Si11": 1.49, "Si159–H161": 3.84}, "stiff_vibrations_per_cm": [2163, 2207, 2220], "bonded_neighbours_Å": {"Si11": "H161 1.49, Si27 2.35, Si23 2.35, Ge12 2.45", "Ge12": "Si159 2.37, Si28 2.40, Si24 2.40, Si11 2.45", "Si159": "H162 1.48, H163 1.48, Cl160 2.07, Ge12 2.37", "H161": "Si11 1.49"}, "loewdin_charges_e": {"Si11": 0.18, "Ge12": -0.12, "Si159": 0.66, "H161": -0.04, "mean of all atoms": 0.04}, "gap_eV": {"r²SCAN+rVV10": 1.98, "HSE06-D3(BJ)": 2.44}, "dipole_e_Å": 0.09}]}, "structures": {"about": "Positions in Å of the reacting groups and the atoms that hold them, with the vacuum along +z. The slab is periodic in its plane, so two bonded atoms may be printed a cell apart. The minima and saddles are r²SCAN+rVV10's.", "the path's start": "Si11 8.67 7.69 14.67; Ge12 11.03 7.69 15.36; Si23 7.80 5.72 13.74; Si24 11.41 5.82 13.81; Si27 7.79 9.65 13.74; Si28 11.42 9.55 13.81; Si159 8.45 7.56 17.58; Cl160 6.83 7.46 18.83; H161 7.75 7.71 16.21; H162 9.22 8.78 17.85; H163 9.18 6.28 17.61", "the saddle": "Si11 8.57 7.69 14.72; Ge12 10.98 7.69 15.20; Si23 7.79 5.71 13.75; Si24 11.42 5.77 13.79; Si27 7.80 9.67 13.73; Si28 11.41 9.61 13.78; Si159 9.39 7.38 17.29; Cl160 7.68 6.90 18.45; H161 8.04 7.77 16.21; H162 9.82 8.65 17.90; H163 10.11 6.10 17.50", "the path's end": "Si11 8.37 7.69 14.99; Ge12 10.82 7.69 15.02; Si23 7.80 5.76 13.77; Si24 11.42 5.74 13.76; Si27 7.79 9.62 13.77; Si28 11.43 9.64 13.76; Si159 11.56 7.65 17.27; Cl160 10.49 6.21 18.28; H161 7.83 7.70 16.38; H162 11.33 8.95 17.94; H163 13.00 7.30 17.37"}, "run_times": ["relaxations with the learned potential PET-MAD and D3(BJ) (158 atoms): 25 s on 8 vCPUs (Intel Xeon).", "r²SCAN+rVV10 relaxation in our DFT code, with the learned potential PET-MAD choosing the steps, 6 runs (158 to 163 atoms): 40 to 163 s each on 16 vCPUs (AMD EPYC).", "r²SCAN+rVV10 single point in our DFT code, with a search for lower electronic states, 9 runs (158 to 163 atoms): 86 to 179 s each on 16 vCPUs (AMD EPYC, Intel Xeon).", "search for the step's paths with the learned potential PET-MAD and D3(BJ) (163 atoms): 4,785 s on 16 vCPUs (AMD EPYC).", "r²SCAN+rVV10 relaxation of a molecule in our DFT code, with the learned potential PET-MAD choosing the steps (5 atoms): 15 s on 8 vCPUs (AMD EPYC).", "r²SCAN+rVV10 single point of a molecule in our DFT code, with a search for lower electronic states (5 atoms): 17 s on 8 vCPUs (AMD EPYC).", "r²SCAN+rVV10 search for saddles and their ends in our DFT code, with the learned potential PET-MAD choosing the steps (163 atoms): 909 s on 16 vCPUs (AMD EPYC).", "rev-vdW-DF2 single point of a molecule in our DFT code, with a search for lower electronic states (5 atoms): 19 s on 8 vCPUs (AMD EPYC).", "RPBE single point of a molecule in our DFT code, with a search for lower electronic states (5 atoms): 10 s on 8 vCPUs (AMD EPYC).", "HSE06-D3(BJ) single point of a molecule in our DFT code, with a search for lower electronic states (5 atoms): 18 s on 8 vCPUs (AMD EPYC).", "ωB97M-V single point of a molecule in our DFT code, with a search for lower electronic states (5 atoms): 72 s on 8 vCPUs (AMD EPYC).", "rev-vdW-DF2 single point in our DFT code, with a search for lower electronic states (158 atoms): 63 s on 16 vCPUs (AMD EPYC).", "RPBE single point in our DFT code, with a search for lower electronic states (158 atoms): 65 s on 16 vCPUs (AMD EPYC).", "HSE06-D3(BJ) single point in our DFT code, with a search for lower electronic states (158 atoms): 22 s on one H200.", "ωB97M-V single point in our DFT code, with a search for lower electronic states (158 atoms): 79 s on one H200.", "rev-vdW-DF2 single points on 3 structures in our DFT code, with a search for lower electronic states (163 atoms): 334 s on 16 vCPUs (AMD EPYC).", "RPBE single points on 3 structures in our DFT code, with a search for lower electronic states (163 atoms): 188 s on 16 vCPUs (AMD EPYC).", "HSE06-D3(BJ) single points on 3 structures in our DFT code, with a search for lower electronic states (163 atoms): 60 s on one H200.", "ωB97M-V single points on 3 structures in our DFT code, with a search for lower electronic states (163 atoms): 222 s on one H200.", "r²SCAN+rVV10 force constants by finite differences in our DFT code, 4 runs (158 to 163 atoms): 364 to 1,262 s each on 16 vCPUs (AMD EPYC).", "r²SCAN+rVV10 force constants by finite differences in our DFT code (5 atoms): 81 s on 8 vCPUs (AMD EPYC).", "single points of a molecule or a capped cluster in HSE06-D3(BJ), ωB97M-V, r²SCAN+rVV10, in a triple-zeta basis, in our DFT code, 5 runs (5 to 26 atoms): 8 to 55 s each on 8 vCPUs (AMD EPYC).", "CCSD(T) of a molecule or a capped cluster in a triple-zeta basis, with MP2 in a quadruple-zeta one, in our DFT code, 4 runs (21 to 26 atoms): 63 to 356 s each on 32 vCPUs (AMD EPYC, Intel Xeon).", "CCSD(T) of a molecule or a capped cluster in a triple-zeta basis, with MP2 in a quadruple-zeta one, in our DFT code (5 atoms): 10 s on 8 vCPUs (AMD EPYC)."]}